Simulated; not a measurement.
{"formula": "NbO2", "space_group": "P2_1/c", "property": "point defect", "of": {"defect": "F on O's site", "site": ["O", "4e", 0.4045, 0.1997, 0.6083]}, "method": {"name": "r²SCAN supercell at one k-point, searched from several starting structures in PBEsol, relaxed in VASP, given its energies by single points in our DFT code, corrected for its size, and set against HSE06's band edges", "program": "VASP 6.6.1 for the supercells' structures, with our DFT code for their energies, our DFT code for the band edges and the permittivity, and pydefect 0.10.1 for the correction", "known_error": "Twenty donors' levels were 0.15 eV from measured ones on average, but the seven deeper than 0.1 eV were 0.4 off and the worst 1.4; formation energies were 0.5 eV off for Schottky and Frenkel pairs, nearly all in halides, and a like calculation of neutral oxygen vacancies was 0.8 eV off. All those tests but the oxygen vacancies' had VASP's energies for the supercells, and not our DFT code's. The cells weren't relaxed again in our DFT code, which would usually change the energies only slightly."}, "notes": ["Charges from +1 to −1 were calculated, in a supercell of 72 atoms whose images lie 9.7 Å apart. There, at one mean-value k-point, away from Γ, VASP relaxed nine defect structures with PBEsol, and then, with r²SCAN, the best at each charge that the defect held. A relaxation stops, often at its first step in the second functional, once it is predicted to gain under 4 meV more in the first or 8 meV in the second, and that gain is counted. One that runs out of steps may have up to 50 meV left. The size correction (after Kumagai and Oba) uses a static permittivity of 20 to 34 by axis. Of two sites it is on the one that is lowest at a charge of +1, by 0.44 eV in PBEsol. Its other charges were started only there, and on another site its levels may differ.", "Only the nearest neighbours are listed, so longer bonds may be left out."], "caution": "Some of these results are doubtful; see the notes after them.", "structure": {"cell": {"a": 5.692, "b": 4.845, "c": 5.7, "beta": 116.53}, "sites": [["Nb", "4e", 0.2309, 0.0227, 0.2156], ["O", "4e", 0.1242, 0.7281, 0.404], ["O", "4e", 0.4045, 0.1997, 0.6083]], "relaxed_in": "r²SCAN", "starting_structure": "a calculated one from the Open Quantum Materials Database"}, "values": {"host_band_gap_eV": 1.18, "stable_charges": [1, 0], "further_charges_may_be_stable": true, "transition_levels": [{"charges": "+1/0", "above_valence_band_eV": 1.17, "below_conduction_band_eV": 0.01, "kind": "shallow donor"}], "formation_energy_with_fermi_level_at_valence_band_top_eV": {"+1": -0.59, "0": 0.58}, "formation_energy_with_fermi_level_in_mid_gap_eV": 0.0, "growth_for_these_energies": {"favours_the_defect": "most", "chemical_potentials_from_elements_at_0_K_eV": {"F": -4.07, "O": -3.82}, "in_equilibrium_with": ["solid Nb₂O₃ (structure by analogy)", "solid Nb₂O₃F₃ (structure by analogy)"]}}, "ground_state": {"method": "r²SCAN", "program": "our DFT code", "energy_above_hull_meV_per_atom": 0, "magnetic_order": "none"}, "notes_on_the_results": {"notes": ["Aligned by the mean electrostatic potential, HSE06's valence-band top lies 0.45 eV below r²SCAN's, and its conduction-band bottom 0.33 eV above r²SCAN's, whose gap is 0.40 eV with the supercell's settings. Unless it is said below, a deep level stays put while those edges move, so its depth changes by that edge's shift.", "The formation energies and levels are from single points in our DFT code with r²SCAN, at the same k-point, on the structures that VASP relaxed: the perfect cell's and the defect's at a charge of +1. The elements' energies are our DFT code's too, as the chemical potentials are. The structures, the spins, the orbitals that decide which states count and the band masses are VASP's. So are r²SCAN's own gap and band edges above.", "The level (+1/0) is shallow: no deeper state of its electron was found by a search that began in PBEsol, and a hydrogen-like model with a calculated band mass of 0.65 free-electron masses binds it by roughly 0.011 eV.", "At a charge of +1, it has 3 Nb at 2.12 to 2.26 Å, where O had 3 Nb at 1.92 to 2.18 Å.", "At a charge of −1 the extra electrons spread widely from each of the search's usual starting structures that settled in PBEsol, whose conduction band lies too low. So four distorted starting structures were relaxed again at a k-point where that band lies 0.30 eV higher. None gave a settled structure with those electrons localised in the gap. A DX centre isn't ruled out.", "F₂ and O₂ are taken as no richer than at 1000 K and 1 bar, and all else is at 0 K. With the Fermi level less than 0.59 eV above the valence-band top its energy is below zero, so it would form until it had pushed the Fermi level back.", "Another form of this crystal is 1 meV per atom lower, so this one may be unstable to a distortion that this supercell can't hold.", "The remaining notes are on the crystal's structure and ground state.", "In r²SCAN, a gap as narrow as this crystal's is often half the real one, or less."]}, "run_times": {"this_property": ["Our DFT code, r²SCAN single point, 3 runs: from 7 s (12 atoms, 64 k-points) to 44 s (72 atoms, 1 k-point, charged cell) on 4 vCPUs, summing to 87 s.", "Our DFT code, HSE06 single point with band energies (12 atoms, 126 k-points, bands at 3 k-points): 90 s on 16 vCPUs (AMD EPYC).", "Our DFT code, r²SCAN single point with band energies (12 atoms, 126 k-points, bands at 4 k-points): 9 s on 4 vCPUs (AMD EPYC).", "Our DFT code, r²SCAN DFPT Γ-point phonons, permittivity and Born charges with their ground state (12 atoms, 160 k-points, further k-points of its own for the field's response): 63 s on 16 vCPUs (AMD EPYC).", "pydefect, finite-size charge corrections, 8 runs: 2 to 3 s each on 4 vCPUs, summing to 22 s.", "Its runs, timed or not, include those on the perfect crystal, and any on an element, but not those behind its hull of competing phases."]}}